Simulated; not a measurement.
{"formula": "FrTl3Br4", "space_group": "Cmmm", "property": "refractive index and optical absorption", "method": {"name": "r²SCAN with spin–orbit coupling, by independent particles, with the shift that would give HSE06's gap without the coupling, and without excitons, local fields or phonons", "program": "dft", "known_error": "In our tests it missed 15 measured gaps of compounds of Tl, Pb or Bi by 0.4 eV on average, mostly too low, and eight refractive indices were 4% too high."}, "notes": ["Each transition is smeared by 0.1 eV, which limits how well an onset is placed.", "In our tests on five halides of Tl or Pb, HSE06's gap with the coupling was 0.4 to 1.0 eV narrower than the measured one.", "The remaining notes are on the crystal's structure and ground state.", "Nearly all the compounds of Fr from which the hull is built are copies of like elements' compounds, so a missing competing phase is likelier than usual.", "Without spin–orbit coupling, the gap in r²SCAN+rVV10 of a halide of Tl or Pb is typically about 10% too narrow.", "With spin–orbit coupling a gap in r²SCAN+rVV10 is usually too narrow, so it needn't be nearer the real one than the gap without."], "structure": {"cell": {"a": 9.648, "b": 13.595, "c": 4.791}, "sites": [["Fr", "2a", 0, 0, 0], ["Tl", "2b", 0.5, 0, 0], ["Tl", "4f", 0.25, 0.25, 0.5], ["Br", "4h", 0.2702, 0, 0.5], ["Br", "4i", 0, 0.2594, 0]], "relaxed_in": "r²SCAN+rVV10", "starting_structure": "a guess, made by putting other elements into another crystal's structure, with its cell estimated from like compounds, by learned potentials and a fit to DFT's volumes"}, "values": {"refractive_index_at_long_wavelengths": 2.06, "electronic_permittivity": 4.23, "refractive_index_at_589_nm": 2.17, "refractive_index_at_589_nm_by_polarisation": {"along a": 2.16, "along b": 2.17, "along c": 2.17}, "birefringence_at_long_wavelengths": 0.006, "birefringence_at_589_nm": 0.007, "abbe_number": 12, "onset_of_direct_absorption_at_1_per_μm_eV": 3.07, "onset_above_band_gap_eV": 0.08, "onset_of_direct_absorption_at_10_per_μm_eV": 3.72, "direct_absorption_at_589_nm_per_μm": 0, "efficiency_of_an_ideal_solar_cell_0.5_μm_thick_by_direct_absorption_percent": 3.7}, "ground_state": {"method": "r²SCAN+rVV10", "program": "dft", "energy_above_hull_meV_per_atom": 59, "magnetic_order": "none"}, "notes_on_the_results": {"notes": ["Every transition is moved up by 0.39 eV, which without the coupling would make the least direct gap 3.39 eV, as in HSE06. The coupling narrows r²SCAN's least direct gap by 0.37 eV, to 2.63 eV, which the shift makes 3.02 eV. It narrows r²SCAN's band gap by 0.37 eV, and the same change turns the 3.36 eV in HSE06 into 2.99 eV.", "The polarisations' onsets lie close together: their spread, from where one reaches 1 per μm to where all do, is 0.04 eV.", "Up to 10 eV, the mean ε₂, smoothed by 0.1 eV, has peaks of 5.7 at 5.5 eV and 5.5 at 6.4 eV.", "Sunlight (AM1.5G) offers 1.9 mA/cm² above the band gap of 2.99 eV, of which a film 500 nm thick on a mirror, with no reflection at its front, absorbs 1.5. With only the radiative loss of a perfect absorber with that gap, a film's efficiency would be 3.7%.", "Without the coupling, by the same functional and shift, absorption would reach 1 per μm at 3.48 eV, which is 0.12 eV above its band gap of 3.36 eV; the spread between polarisations would be 0.35 eV; the index at 589 nm would be 2.11; the Abbe number would be 15.5; a film's efficiency would be 1.3%."]}, "run_times": {"this_property": ["r²SCAN single point, 2 runs (8 atoms): 10 s (32 k-points) and 19 s (120 k-points) on 4 vCPUs (Intel Xeon).", "r²SCAN single point with band energies, 2 runs (8 atoms, 32 k-points): 15 s (bands at 65 k-points) and 18 s (bands at 26 k-points) on 4 vCPUs.", "HSE06 single point with band energies (8 atoms, 45 k-points, bands at 6 k-points): 15 s on 16 vCPUs (Intel Xeon).", "r²SCAN+SOC single point with band energies (8 atoms, 32 k-points, with a search for the band edges over many further k-points): 2.0 min on 16 vCPUs (Intel Xeon).", "r²SCAN+SOC single point with independent-particle optics (8 atoms, 105 k-points, 2,835-point k-mesh for the optics, 106 empty bands): 24 min on 32 vCPUs (Intel Xeon).", "r²SCAN single point with independent-particle optics (8 atoms, 105 k-points, 2,835-point k-mesh for the optics, 53 empty bands): 3.3 min on 16 vCPUs (Intel Xeon).", "r²SCAN single point with independent-particle optics (8 atoms, 54 k-points, 53 empty bands, k·p interpolation between the k-points): 59 s on 4 vCPUs (AMD EPYC).", "Together these used 14 vCPU-hours."]}}